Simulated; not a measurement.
{"formula": "C12H12F12", "space_group": "P-1", "property": "orbital make-up of the electronic states", "method": {"name": "r²SCAN+rVV10, with Löwdin's projections of the states", "program": "our DFT code", "known_error": "In our tests on 61 crystals, our DFT code and VASP agreed within 0.05 eV on a centre and 1 point on a share nine times in ten, but another choice of orbitals often changes a share by 10 to 60% of itself, and typically moves a centre by 0.1 eV, or by 0.3 for an early metal's d and 0.7 for a metal's p."}, "notes": ["Our DFT code projects the states on free atoms' orbitals, made orthogonal by Löwdin's method, and our own script averages over energy, so counts and shares are approximate.", "A shell's centre is the mean energy of the middle 80% of its filled states, over all its element's atoms, and its marks are the means around their 10% and 90% points. Its count includes its share of the bonds, so a formally empty shell has one too.", "What a shell has below the lowest energy that is counted, as in the 2s bands of N, O and F, is left out, so its count can be short.", "Energies are from the valence-band top, and states are counted down to −12 eV. A shell may have gaps between its marks, so its centre is a mean and needn't be a level. Weight in a distant band can pull a mark far out, and the centre too.", "The shares of the highest filled and the lowest empty state are means over any states that are degenerate with them. Those within 0.3 eV can differ, since a flatter band nearby can outweigh that state.", "The rest of the states lies in shells that aren't named, such as most elements' outer s, or in no orbital, as between the atoms.", "The remaining notes are on the crystal's structure and ground state.", "In a crystal of molecules, the gap in r²SCAN+rVV10 was typically 35 to 45% narrower than by G₀W₀ in our tests."], "values": {"filled_shells": {"C 2p": {"electrons_per_atom": 2.5, "centre_eV": -4.11, "lower_mark_eV": -8.6, "upper_mark_eV": -0.5}, "H 1s": {"electrons_per_atom": 0.7, "centre_eV": -3.4, "lower_mark_eV": -8.3, "upper_mark_eV": -0.4}, "F 2p": {"electrons_per_atom": 5.3, "centre_eV": -4.53, "lower_mark_eV": -8.4, "upper_mark_eV": -2.3}}, "shares_within_0.3_eV_of_the_valence_band_top_percent": {"C 2p": 70, "H 1s": 19, "F 2p": 10, "the rest": 2}, "shares_within_0.3_eV_of_the_conduction_band_bottom_percent": {"C 2p": 55, "F 2p": 17, "H 1s": 9, "the rest": 19}, "shares_of_the_highest_filled_state_percent": {"C 2p": 70, "H 1s": 15, "F 2p": 14, "the rest": 2}, "shares_of_the_lowest_empty_state_percent": {"C 2p": 55, "F 2p": 17, "H 1s": 10, "the rest": 18}}, "structure": {"cell": {"a": 6.142, "b": 6.43, "c": 8.797, "alpha": 71.19, "beta": 82.19, "gamma": 88.85}, "sites": [["C", "2i", 0.0604, 0.3869, 0.1615], ["C", "2i", 0.0768, 0.6378, 0.089], ["C", "2i", 0.1179, 0.7082, 0.9037], ["C", "2i", 0.2307, 0.6699, 0.3367], ["C", "2i", 0.2572, 0.7305, 0.1519], ["C", "2i", 0.3828, 0.7951, 0.4026], ["H", "2i", 0.0238, 0.3351, 0.2935], ["H", "2i", 0.0773, 0.292, 0.8735], ["H", "2i", 0.1222, 0.8869, 0.8519], ["H", "2i", 0.2191, 0.3191, 0.1316], ["H", "2i", 0.2786, 0.6508, 0.8659], ["H", "2i", 0.2591, 0.4948, 0.3893], ["F", "2i", 0.0188, 0.7134, 0.3916], ["F", "2i", 0.2704, 0.9547, 0.0848], ["F", "2i", 0.3203, 1.0011, 0.3828], ["F", "2i", 0.3775, 0.6928, 0.5636], ["F", "2i", 0.4086, 0.1999, 0.6658], ["F", "2i", 0.458, 0.6548, 0.1067]], "relaxed_in": "r²SCAN+rVV10", "starting_structure": "a measured one from the Crystallography Open Database"}, "ground_state": {"method": "r²SCAN+rVV10", "program": "our DFT code", "energy_above_hull_meV_per_atom": 225, "magnetic_order": "none"}, "notes_on_the_results": {"notes": ["The remaining notes are on the crystal's structure and ground state.", "Its volume ends 11% smaller than in the measured structure from which it began. The calculation leaves out thermal and zero-point expansion."]}, "run_times": {"this_property": ["Our DFT code, r²SCAN+rVV10 single point with density of states (36 atoms, 48 k-points, 567-point k-mesh for the density of states): 66 s on 16 vCPUs (AMD EPYC)."]}}